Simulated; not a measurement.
{"formula": "InMoSbO6", "space_group": "P4_2nm", "property": "Mössbauer parameters", "of": {"nucleus": "121Sb"}, "method": {"name": "r²SCAN", "program": "dft", "known_error": "In our tests its isomer shifts missed 16 measured ones by 0.5 mm/s on average, and its quadrupole couplings missed 83 measured ones of various elements, three of them Sb's, by 10% in the median."}, "notes": ["The parameters are for atoms at rest. Velocities are for the γ ray of 37.13 keV. The coupling is eQVzz, for the ground level's tabulated quadrupole moment Q of −543 mb (Stone, IAEA, INDC(NDS)-0833, 2021).", "The hyperfine field rests on the calculated magnetic order, leaves out its orbital and dipolar parts, and isn't given as a value. At Sb in Pd₂MnSb it was 15% too large (Phys. Rev. C 13, OSTI 7362589).", "The isomer shift is against InSb, from the density at the nucleus by a straight line that is fitted to the measured shifts of 16 sites. In our tests that line put InSb itself at +0.47 mm/s, and not at zero. How well it ranks similar crystals hasn't been tested.", "Spin–orbit coupling is left out, which can move the gradients at and beside In and Sb. In our tests it moved some heavy elements' by next to nothing, and Bi's in Bi₂Se₃ by over half.", "The gradients are those of the magnetic state, whose order, uneven filling of the orbitals or slight distortion can give a site a gradient or an asymmetry that the structure's symmetry forbids.", "The remaining notes are on the crystal's structure and ground state.", "r²SCAN can choose the wrong magnetic order, or give one to a crystal that really has none."], "caution": "The crystal's structure or ground state is in some doubt; see the notes after the results.", "values": {"sites": {"Sb": {"isomer_shift_mm_per_s": 7.23, "quadrupole_coupling_mm_per_s": -2.47, "Vzz_1e21_V_per_m2": 5.62, "asymmetry": 0.13, "Vzz_axis": "at 90° to its shortest bond (to O)", "contact_hyperfine_field_T": null}}}, "structure": {"cell": {"a": 4.741, "c": 9.609}, "sites": [["In", "2a", 0, 0, 0], ["Mo", "2a", 0, 0, 0.3323], ["Sb", "2a", 0, 0, 0.6665], ["O", "4c", 0.1843, 0.1843, 0.5017], ["O", "4c", 0.2004, 0.2004, 0.8227], ["O", "4c", 0.2033, 0.2033, 0.1733]], "relaxed_in": "r²SCAN", "starting_structure": "a calculated one from the Alexandria database"}, "ground_state": {"method": "r²SCAN", "program": "dft", "energy_above_hull_meV_per_atom": 65, "magnetic_order": "antiferromagnetic"}, "notes_on_the_results": {"notes": ["At Sb the calculation gives a contact hyperfine field of size 38.3 T.", "By Löwdin's projections, Sb's valence shell holds 1.03 s and 1.73 p electrons, of which the p orbital along the axis of Vzz holds 0.57 electrons, and the two across it 0.58 each on average. These counts move charge from anions to cations, so they compare only between sites with like neighbours, and to about 0.03 electron. In our tests an imbalance of under 0.2 electron followed the gradient poorly. In a few test crystals an s electron was worth about −19 mm/s of shift, and a p electron +1.", "The remaining notes are on the crystal's structure and ground state.", "In its magnetic order, a distortion strains the crystal by up to 0.6% and shifts atoms by up to 0.03 Å, which is averaged out in the structure that is given.", "Without a U, the gap in r²SCAN of a compound with moments on an open d shell can be several times too narrow."]}, "run_times": {"this_property": ["r²SCAN single point with electric field gradients (36 atoms, 90 k-points, spin-polarised): 1.9 min on 16 vCPUs (AMD EPYC).", "r²SCAN single point (36 atoms, 90 k-points, spin-polarised): 2.0 min on 16 vCPUs (AMD EPYC).", "Together these used 62 vCPU-minutes."]}}